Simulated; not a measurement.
{"formula": "NiRh2Se4", "space_group": "C2/m", "property": "effective masses", "method": {"name": "HSE06 without spin–orbit coupling or phonons, as the bare bands' conductivity masses, averaged over each edge's carriers at 300 K", "program": "dft"}, "notes": ["Holes at 300 K, from the DFT code's levels in HSE06, without spin–orbit coupling, which isn't set up here for magnets. The sums are on a k-mesh of 3,456 points, which is filled where there are carriers. HSE06's levels were found at 214 distinct points, and give a gap of 0.11 eV.", "HSE06 can open a false gap in a magnetic chalcogenide, pnictide or intermetallic compound of V, Cr, Fe, Co or Ni that is really a metal, or make a real gap far too wide: in one of our tests three times the measured one.", "The remaining notes are on the crystal's structure and ground state.", "A real form can lie above another if it is made at high pressure or temperature. DFT can also misrank two forms, as r²SCAN puts rutile above anatase, and hcp Co above bcc.", "Without a U, r²SCAN can turn an insulating sulfide or selenide with moments into a metal, as r²SCAN did GaV₄S₈ in our tests, though most such metals had no gap in HSE06 either.", "r²SCAN can give a metal moments that are too large, or that the real one lacks, and can choose the wrong order."], "caution": "Some of these results are doubtful; see the notes after them.", "structure": {"cell": {"a": 12.594, "b": 3.684, "c": 6.402, "beta": 119.88}, "sites": [["Ni", "2a", 0, 0, 0], ["Rh", "4i", 0.2603, 0, 0.2732], ["Se", "4i", 0.1262, 0, 0.4542], ["Se", "4i", 0.3699, 0, 0.0309]], "relaxed_in": "r²SCAN", "starting_structure": "a measured one from the Crystallography Open Database"}, "values": {"electron_mass_mₑ": 0.36, "electron_mass_in_the_lightest_direction_mₑ": 0.18, "electron_mass_in_the_heaviest_direction_mₑ": 1.2, "electron_density_of_states_mass_mₑ": 0.46, "effective_density_of_conduction_states_at_300_K_per_cm3": 7.8e+18, "hole_mass_mₑ": 0.76, "hole_mass_in_the_lightest_direction_mₑ": 0.39, "hole_mass_in_the_heaviest_direction_mₑ": 1.7, "hole_density_of_states_mass_mₑ": 1.2, "effective_density_of_valence_states_at_300_K_per_cm3": 3.2e+19}, "ground_state": {"method": "r²SCAN", "program": "dft", "energy_above_hull_meV_per_atom": 49, "magnetic_order": "antiferromagnetic"}, "notes_on_the_results": {"notes": ["Electrons at 300 K, from the DFT code's levels in HSE06, without spin–orbit coupling, which isn't set up here for magnets. The sums are on a k-mesh of 19,040 points, which is filled where there are carriers. HSE06's levels were found at 298 distinct points, and give a gap of 0.11 eV.", "Over all their valleys, the conductivity mass is 0.18 mₑ at 18° from a, 0.53 at 18° from the normal to the ab plane and 1.15 along b, with a harmonic mean of 0.36. The density-of-states mass is 0.46 mₑ, and so the complexity factor is 1.4, which is that mass over the conductivity mass's harmonic mean in all three directions, both unrounded, to the power 3/2. Among the calculated states within 0.1 eV of the edge, the next band of its spin lies at least 0.76 eV higher at the same wavevector.", "The magnetic cell is twice as large as the crystal's primitive cell. That folds the bands, so the next band can be the same one, brought from another wavevector.", "In these bands the largest site moment is 1.39 μB, against r²SCAN's 1.06 μB. The masses are averaged over any magnetic domains, with the moments held in their order, which a real crystal may have lost at 300 K.", "Over all their valleys, the conductivity mass is 0.39 mₑ at 13° from the normal to the bc plane, 1.31 at 13° from c and 1.65 along b, with a harmonic mean of 0.76. The density-of-states mass is 1.17 mₑ, and so the complexity factor is 1.9, which is that mass over the conductivity mass's harmonic mean in all three directions, both unrounded, to the power 3/2. Among the calculated states within 0.1 eV of the edge, the next band of its spin lies at least 0.35 eV lower at the same wavevector.", "The remaining notes are on the crystal's structure and ground state.", "The crystal lies 49 meV per atom above another structure of this formula, one built by analogy with a form of NiRh₂S₄, in space group Fd-3m.", "A non-collinear magnetic order, of which none was calculated, is likely to be lower."], "on_the_method": {"known_error": "We have no test on magnets or on so narrow a gap, and in our tests on 15 crystals without moments and with gaps over 1 eV, HSE06's electron masses were typically 10% from the measured ones, while holes' are less sure."}}, "run_times": {"this_property": ["HSE06 single point with band energies, 73 runs (14 atoms, 72 k-points, spin-polarised): from 15 min (bands at 5 k-points) to 66 min (bands at 7 k-points) on 16 vCPUs, summing to 31 h.", "HSE06 single point with band energies (14 atoms, 72 k-points, bands at 10 k-points, spin-polarised): 6.4 min on 32 vCPUs (AMD EPYC).", "PBEsol+U single point, 2 runs (14 atoms, 12 k-points, spin-polarised): 23 to 28 s each on 4 vCPUs (Intel Xeon).", "PBEsol+U search for the lowest filling of the orbitals (14 atoms, 12 k-points, spin-polarised, light settings): 37 s on 4 vCPUs (Intel Xeon).", "Together these used 505 vCPU-hours."]}}